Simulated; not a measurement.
{"formula": "Hg2Sb3Br", "space_group": "C2/c", "property": "spin–orbit splittings at the band edges", "method": {"name": "r²SCAN with spin–orbit coupling", "program": "dft", "known_error": "In our tests on 11 semiconductors with no atom heavier than tellurium, r²SCAN's split-off energies were typically 5% under the measured ones (in Carrier and Wei, arXiv:cond-mat/0403409), while its gaps are usually too narrow, and its spin splittings have had only one test against measurement (Sakano et al., arXiv:1205.3005)."}, "notes": ["The bands, and so the gap, were made self-consistent with spin–orbit coupling, with no atom moved.", "The crystal has an inversion, which with time reversal keeps every level twofold, so no band's spins are split.", "Coordinates of k are in the reciprocal axes of the conventional cell.", "The remaining notes are on the crystal's structure and ground state.", "Without spin–orbit coupling, a narrow gap in r²SCAN+rVV10 of a compound of Sb, Te, Hg or Tl can be too wide as well as too narrow."], "caution": "The crystal's structure or ground state is in some doubt; see the notes after the results.", "structure": {"cell": {"a": 8.236, "b": 10.341, "c": 9.028, "beta": 102.19}, "sites": [["Hg", "8f", 0.2267, 0.1406, 0.1503], ["Sb", "4e", 0, 0.2915, 0.25], ["Sb", "8f", 0.1572, 0.4453, 0.4975], ["Br", "4e", 0, 0.8403, 0.25]], "relaxed_in": "r²SCAN+rVV10", "starting_structure": "a calculated one, made by putting other elements into a structure from the Materials Project or the Crystallography Open Database and relaxing it with the learned potential PET-OMat"}, "values": {"r²SCAN_gap_without_the_coupling_eV": 0.98, "r²SCAN_gap_with_the_coupling_eV": 0.98, "valence_top_at": "zone-boundary point k = (0, 1, 0)", "conduction_bottom_at": "near k = (0.01, 0.61, 0)", "valence_spin_splitting_meV": 0, "valence_spin_splitting_coefficient_α_eV_Å": 0, "conduction_spin_splitting_meV": 0, "conduction_spin_splitting_coefficient_α_eV_Å": 0}, "ground_state": {"method": "r²SCAN+rVV10", "program": "dft", "energy_above_hull_meV_per_atom": 2, "magnetic_order": "none"}, "notes_on_the_results": {"notes": ["Without the coupling, neither edge is a threefold level that lies clear of the other bands, so no split-off energy is given.", "The remaining notes are on the crystal's structure and ground state.", "Learned potentials relaxed some other structures of this formula and put them higher, and DFT didn't calculate them, so one may still be lower."]}, "run_times": {"this_property": ["r²SCAN single point, 2 runs (12 atoms): 14 s (30 k-points) and 33 s (120 k-points) on 4 vCPUs (Intel Xeon).", "r²SCAN single point with band energies, 3 runs (12 atoms, 63 k-points): from 7 s (bands at 43 k-points) to 15 s (bands at 114 k-points) on 16 vCPUs (AMD EPYC), summing to 33 s.", "r²SCAN+SOC single point with band energies (12 atoms, 45 k-points, with a search for the band edges over many further k-points): 27 s on 16 vCPUs (AMD EPYC).", "Together these used 19 vCPU-minutes."]}}